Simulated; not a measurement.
{"formula": "Gd2Zn17", "space_group": "P6_3/mmc", "property": "relaxed structure and formation energy", "method": {"name": "r²SCAN", "program": "dft", "known_error": "On alloys and other crystals with few anions or none in our tests, it missed measured formation enthalpies by 0.05 eV per atom and volumes by 1.5% on average. Its competing phases and elements may have used any of our builds. Put on one zero, their energies agreed within 0.13 meV per atom in nine of ten, but about one magnetic run in fifty ended in another state."}, "notes": ["A learned potential took the relaxation's first steps, and DFT finished it. No distortion of lower symmetry was looked for, except any that an order of spins or orbitals brings, so the crystal may be unstable against one.", "The hull is built from a list of measured and predicted phases of these elements, in the same method. Most of those were relaxed by a learned potential and then loosely by DFT, which in a few left the potential's cell as it was.", "The states at the Fermi level are averaged over about 0.1 eV.", "A label such as Gd1 counts that element's sites, in the structure's order.", "The formation energy is relative to ferromagnetic hcp Gd and hcp Zn.", "r²SCAN can choose the wrong magnetic order in a metal."], "caution": "Some of these results are doubtful; see the notes after them.", "structure": {"cell": {"a": 8.882, "c": 8.654}, "sites": [["Gd", "2b", 0, 0, 0.25], ["Gd", "2c", "1/3", "2/3", 0.25], ["Zn", "4f", "1/3", "2/3", 0.6018], ["Zn", "6g", 0.5, 0, 0], ["Zn", "12j", 0.3701, 0.0405, 0.25], ["Zn", "12k", 0.1624, 0.3248, 0.0195]], "relaxed_in": "r²SCAN", "before_relaxation": {"source": "a calculated one from the Materials Project", "space_group": "P6_3/mmc", "cell": {"a": 9.082, "c": 8.698}, "sites": [["Gd", "2b", 0, 0, 0.25], ["Gd", "2c", "1/3", "2/3", 0.25], ["Zn", "4f", "1/3", "2/3", 0.5981], ["Zn", "6g", 0.5, 0, 0], ["Zn", "12j", 0.3644, 0.0348, 0.25], ["Zn", "12k", 0.162, 0.324, 0.0175]]}}, "values": {"formation_energy_eV_per_atom": -0.275, "energy_above_hull_meV_per_atom": 0, "cohesive_energy_eV_per_atom": 2.01, "band_gap_eV": 0.0, "states_at_fermi_level_per_eV_per_atom": 0.22, "unenhanced_sommerfeld_coefficient_mJ_per_K2_per_mol_of_atoms": 0.52, "density_g_per_cm3": 8.01, "volume_Å3_per_atom": 15.56, "magnetic_order": "ferrimagnetic", "kind_of_order_is_decided_in_this_method": false, "net_moment_μB_per_formula_unit": 0.27, "dimensions_of_bonding": 3, "is_polar": false, "nearest_neighbours_Å": {"Zn–Zn": 2.52, "Gd–Zn": 3.04}, "neighbours": {"Gd1": "18 Zn (6 at 3.12, 6 at 3.20 and 6 at 3.42 Å)", "Gd2": "20 Zn at 3.04 to 3.35 Å", "Zn1": "13 Zn at 2.56 to 2.92 Å and 1 Gd at 3.04 Å", "Zn2": "10 Zn (4 at 2.56, 4 at 2.60 and 2 at 2.71 Å) and 2 Gd at 3.35 Å [icosahedron]", "Zn3": "10 Zn at 2.56 to 2.92 Å and 2 Gd at 3.12 and 3.17 Å [distorted icosahedron]", "Zn4": "9 Zn at 2.52 to 2.83 Å and 3 Gd (1 at 3.20, 1 at 3.30 and 1 at 3.42 Å) [distorted icosahedron]"}, "lowest_mixture_of_other_formulas": [{"formula": "GdZn11", "space_group": "I4_1/amd", "share_of_atoms": 0.737, "formation_energy_eV_per_atom": -0.232, "structure_is_by_analogy": true}, {"formula": "GdZn5", "space_group": "P6/mmm", "share_of_atoms": 0.263, "formation_energy_eV_per_atom": -0.329}], "energy_above_that_mixture_meV_per_atom": -17}, "measured": ["Measured on Gd2Zn17 (R-3m): volume 16.19 Å³/atom (diffraction)."], "notes_on_the_results": {"notes": ["Another structure of this formula, a measured one (COD 1522897) in space group R-3m, lies 2 meV per atom below the crystal, which counts as a tie, and has nearly the same volume.", "The relaxed crystal is itself among the listed phases, one from the Materials Project, and the Materials Project or the COD lists a sample in its space group.", "The magnetic order is undecided, since the lowest states are too close to rank with confidence. Its opposed Gd moments are equal, as in an antiferromagnet, and it counts as ferrimagnetic only because no symmetry relates their sites."]}, "run_times": {"relaxation_and_ground_state": ["The learned potential PET-OMat, first guess at the structure, which DFT may not use (38 atoms): 8 s on 4 vCPUs (Intel Xeon).", "r²SCAN single point, 21 runs (spin-polarised): from 14 s (38 atoms, 3×3×3 k-mesh) to 3.0 min (76 atoms, 108 k-points, light settings) on 16 vCPUs (Intel Xeon), summing to 23 min.", "r²SCAN relaxation (38 atoms, 5×5×5 k-mesh, spin-polarised, 5 steps): 72 s on 16 vCPUs (Intel Xeon).", "r²SCAN single point with band energies (38 atoms, 6×6×6 k-mesh, bands at 58 k-points, spin-polarised): 76 s on 16 vCPUs (Intel Xeon).", "Together these used 6.7 vCPU-hours."]}}